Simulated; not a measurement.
{"series": "Rh through openings in monolayer 1T-ZrS₂", "what_changes": "the opening", "about": "These values are gathered from the members' own records, and the series may have further members that aren't given here. A pair of members is compared in the methods that have both. The methods disagree on it if two put it in opposite orders, each by more than any stated margin, and it's otherwise too close to tell if one is within that margin. Signs are counted likewise. A percentage is null where the mean size is within the margin. Agreement between methods doesn't show that they're right.", "quantities": [{"quantity": "the barrier for one neutral atom to pass through, from where it lands on the upper face (0 where it falls into the opening; a low one can hide a deep trap, as it leaves out the energy to get away), in eV", "methods_and_checks": ["Plane-wave PAW DFT in our DFT code, on a neutral, free-standing sheet. r²SCAN+rVV10 (in TaS₂ and NbS₂, rev-vdW-DF2) relaxed the minima and paths, which the learned potential PET-MAD-S 1.6 proposed, and the other functionals are single points at its structures. The barriers are unchecked, as we found no measured one for a metal's passage through a known opening. Against related measurements, mostly on supported sheets or bulk crystals, r²SCAN+rVV10 missed two of our marks. Taking a top under the free atom's energy plus 0.3 eV as passable, it gave 4 of 5 reported outcomes (3 of them inferred with DFT's help), but not the only one that was blocked, Au at bilayer silica. For K on graphene it gave a binding 46% (0.46 eV) stronger, and a height just over 7% lower, than those on graphite, against marks of 25% and 7%. It met our marks on 6 bond lengths in graphene's holes (1.2% off on average; 4 are EXAFS fits of N-doped carbon powders) and on adatoms' sites and magnetism (5 of 6 right, but not Co's site). The search can miss a lower path or minimum. A second one, with other random starts and twice the effort, moved 5 of 58 random cases' barriers by over 0.1 eV: one down by 0.4 eV (53%), and four up by 8 to 14%. Another learned potential led DFT to a barrier over 0.1 eV lower in 2 of 27 (by 4 to 5%), and to such a deeper minimum in 1 of 28 (by 7% of its binding). Cells about twice as large moved 10 barriers by 0.05 eV on average (1.5% of their mean, but 45% of the smallest), and their binding energies by up to 7%, though the cases that depend most on the k-mesh weren't among them. In 4 cases VASP, on the same structures, differed by up to 0.02 eV in the barrier (at most 8%) and up to 0.13 eV in the binding energy (29% of that one)."], "members": [{"member": "no defect", "note": "The finer k-mesh moved r²SCAN+rVV10's barrier from 2.11 to 2.42 eV, so it probably depends on the cell's size too.", "r²SCAN+rVV10": 2.42, "HSE06+rVV10": 2.56, "rev-vdW-DF2": 2.12, "RPBE": 2.1}, {"member": "one S vacancy in the upper face", "r²SCAN+rVV10": 1.08, "HSE06+rVV10": 0.98, "rev-vdW-DF2": 1.01, "RPBE": 1.21}, {"member": "two S vacancies, one in each face and as close as they can be", "note": "In r²SCAN+rVV10 the cell's moment is 1 μB at the upper landing and 3 at the top, so the barrier assumes that the spin changes freely on the way. In r²SCAN+rVV10 the opening holds the atom 1.6 eV more tightly than the perfect sheet does, so getting away costs more than passing. ", "r²SCAN+rVV10": 1.23, "HSE06+rVV10": 1.23, "rev-vdW-DF2": 1.04, "RPBE": 1.03}], "agreement": {"margin": 0.1, "all methods": {"on_each_member's_sign": {"agree": 3, "disagree": 0}, "on_each_pair's_order": {"agree": 2, "disagree": 1}}, "HSE06+rVV10 against r²SCAN+rVV10": {"on_each_member's_sign": {"agree": 3, "disagree": 0}, "on_each_pair's_order": {"agree": 3, "disagree": 0}, "mean_difference": 0.0133, "mean_absolute_difference_as_percent_of_the_mean_size": 5.1, "mean_absolute_difference_in_changes_between_members_as_percent_of_their_mean_size": 17.9}, "rev-vdW-DF2 against r²SCAN+rVV10": {"on_each_member's_sign": {"agree": 3, "disagree": 0}, "on_each_pair's_order": {"agree": 2, "disagree": 0, "too_close_to_tell": 1}, "mean_difference": -0.187, "mean_absolute_difference_as_percent_of_the_mean_size": 11.8, "mean_absolute_difference_in_changes_between_members_as_percent_of_their_mean_size": 17.2}, "RPBE against r²SCAN+rVV10": {"on_each_member's_sign": {"agree": 3, "disagree": 0}, "on_each_pair's_order": {"agree": 2, "disagree": 1}, "mean_difference": -0.13, "mean_absolute_difference_as_percent_of_the_mean_size": 13.7, "mean_absolute_difference_in_changes_between_members_as_percent_of_their_mean_size": 33.6}}}, {"quantity": "the atom's binding energy in the deepest minimum that was found at the opening with the sheet's atoms in their places, from the free atom (positive where it binds), in eV", "methods_and_checks": ["Plane-wave PAW DFT in our DFT code, on a neutral, free-standing sheet. r²SCAN+rVV10 (in TaS₂ and NbS₂, rev-vdW-DF2) relaxed the minima and paths, which the learned potential PET-MAD-S 1.6 proposed, and the other functionals are single points at its structures. The barriers are unchecked, as we found no measured one for a metal's passage through a known opening. Against related measurements, mostly on supported sheets or bulk crystals, r²SCAN+rVV10 missed two of our marks. Taking a top under the free atom's energy plus 0.3 eV as passable, it gave 4 of 5 reported outcomes (3 of them inferred with DFT's help), but not the only one that was blocked, Au at bilayer silica. For K on graphene it gave a binding 46% (0.46 eV) stronger, and a height just over 7% lower, than those on graphite, against marks of 25% and 7%. It met our marks on 6 bond lengths in graphene's holes (1.2% off on average; 4 are EXAFS fits of N-doped carbon powders) and on adatoms' sites and magnetism (5 of 6 right, but not Co's site). The search can miss a lower path or minimum. A second one, with other random starts and twice the effort, moved 5 of 58 random cases' barriers by over 0.1 eV: one down by 0.4 eV (53%), and four up by 8 to 14%. Another learned potential led DFT to a barrier over 0.1 eV lower in 2 of 27 (by 4 to 5%), and to such a deeper minimum in 1 of 28 (by 7% of its binding). Cells about twice as large moved 10 barriers by 0.05 eV on average (1.5% of their mean, but 45% of the smallest), and their binding energies by up to 7%, though the cases that depend most on the k-mesh weren't among them. In 4 cases VASP, on the same structures, differed by up to 0.02 eV in the barrier (at most 8%) and up to 0.13 eV in the binding energy (29% of that one)."], "members": [{"member": "no defect", "note": "The finer k-mesh moved r²SCAN+rVV10's barrier from 2.11 to 2.42 eV, so it probably depends on the cell's size too.", "r²SCAN+rVV10": 4.52, "HSE06+rVV10": 4.22, "rev-vdW-DF2": 4.96, "RPBE": 3.97}, {"member": "one S vacancy in the upper face", "r²SCAN+rVV10": 5.65, "HSE06+rVV10": 5.4, "rev-vdW-DF2": 5.91, "RPBE": 4.86}, {"member": "two S vacancies, one in each face and as close as they can be", "r²SCAN+rVV10": 6.17, "HSE06+rVV10": 5.83, "rev-vdW-DF2": 6.32, "RPBE": 5.22}], "agreement": {"margin": 0.1, "all methods": {"on_each_member's_sign": {"agree": 3, "disagree": 0}, "on_each_pair's_order": {"agree": 3, "disagree": 0}}, "HSE06+rVV10 against r²SCAN+rVV10": {"on_each_member's_sign": {"agree": 3, "disagree": 0}, "on_each_pair's_order": {"agree": 3, "disagree": 0}, "mean_difference": -0.297, "mean_absolute_difference_as_percent_of_the_mean_size": 5.4, "mean_absolute_difference_in_changes_between_members_as_percent_of_their_mean_size": 5.5}, "rev-vdW-DF2 against r²SCAN+rVV10": {"on_each_member's_sign": {"agree": 3, "disagree": 0}, "on_each_pair's_order": {"agree": 3, "disagree": 0}, "mean_difference": 0.283, "mean_absolute_difference_as_percent_of_the_mean_size": 5.2, "mean_absolute_difference_in_changes_between_members_as_percent_of_their_mean_size": 17.6}, "RPBE against r²SCAN+rVV10": {"on_each_member's_sign": {"agree": 3, "disagree": 0}, "on_each_pair's_order": {"agree": 3, "disagree": 0}, "mean_difference": -0.763, "mean_absolute_difference_as_percent_of_the_mean_size": 14.0, "mean_absolute_difference_in_changes_between_members_as_percent_of_their_mean_size": 24.2}}}]}